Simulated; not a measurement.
{"formula": "CaNiPN", "space_group": "P4/nmm", "property": "Bader charges", "method": {"name": "r²SCAN, with Bader's analysis of the density", "program": "our DFT code", "known_error": "In our tests on over 100 crystals, our DFT code's and VASP's mean charges of an element differed by 0.01 e in the median, and by about 0.3 e at most, in perchlorates, where our DFT code's match a calculation with all the electrons."}, "notes": ["A Bader charge is not an oxidation state: in a salt it's usually smaller, and in an alloy it also counts how the atoms share the space.", "Our own script averages the atoms' charges, and gives any maximum of the density on a bond between two like atoms of a non-metal or metalloid to those atoms.", "Electrons between the atoms, as in an electride, count as an atom's unless the density has a maximum there."], "structure": {"origin_choice": 2, "cell": {"a": 3.637, "c": 8.128}, "sites": [["Ca", "2c", 0.25, 0.25, 0.3498], ["Ni", "2a", 0.75, 0.25, 0], ["P", "2c", 0.25, 0.25, 0.8431], ["N", "2c", 0.25, 0.25, 0.6415]], "relaxed_in": "r²SCAN", "starting_structure": "a calculated one, made by putting other elements into a structure from the Materials Project or the Crystallography Open Database and relaxing it with the learned potential PET-OMat"}, "values": {"mean_charges_e": {"Ca": 1.49, "Ni": 0.04, "P": 0.5, "N": -2.03}, "mean_basin_volumes_Å3": {"Ca": 12.1, "Ni": 11.7, "P": 13.2, "N": 16.8}}, "ground_state": {"method": "r²SCAN", "program": "our DFT code", "energy_above_hull_meV_per_atom": 0, "magnetic_order": "none"}, "run_times": {"this_property": ["Our DFT code, r²SCAN single point with Bader charges (8 atoms, 784 k-points): 18 s on 4 vCPUs (AMD EPYC)."]}}